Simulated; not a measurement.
{"formula": "Ca2ZnMoO6", "space_group": "R3", "property": "band gap", "method": {"name": "HSE06, without phonons or spin–orbit coupling, but for the values that name the coupling", "program": "dft", "known_error": "In our tests on 25 oxides of early transition metals to which it gave 2 to 4 eV, HSE06 missed the measured gap, mostly an edge of absorption, by 0.4 eV on average, and was usually too wide."}, "notes": ["Coordinates of k are in the reciprocal axes of the conventional cell."], "values": {"band_gap_eV": 3.89, "gap_type": "direct", "valence_top_at": "zone-boundary point k = (0.5, 0, 0.5)", "conduction_bottom_at": "zone-boundary point k = (0.5, 0, 0.5)", "least_direct_gap_eV": 3.89, "band_gap_with_spin_orbit_eV": 3.87}, "structure": {"cell": {"a": 5.5, "c": 13.538}, "sites": [["Ca", "3a", 0, 0, 0], ["Ca", "3a", 0, 0, 0.4985], ["Zn", "3a", 0, 0, 0.7377], ["Mo", "3a", 0, 0, 0.2305], ["O", "9b", 0.0098, 0.4242, 0.9681], ["O", "9b", 0.0926, 0.7329, 0.8063]], "relaxed_in": "r²SCAN", "starting_structure": "a calculated one from the Alexandria database"}, "ground_state": {"method": "r²SCAN", "program": "dft", "energy_above_hull_meV_per_atom": 56, "band_gap_eV": 2.8, "magnetic_order": "none"}, "notes_on_the_results": {"notes": ["The conduction bands are as low at the zone-boundary point k = (0, 0.5, 1), to within 0.01 eV.", "The gap with spin–orbit coupling is HSE06's, less the 0.02 eV that the coupling takes from the gap in r²SCAN on this structure."]}, "run_times": {"this_property": ["HSE06 single point with band energies (10 atoms, 4×4×4 k-mesh, bands at 3 k-points): 39 s on 16 vCPUs (Intel Xeon).", "r²SCAN+SOC single point with band energies (10 atoms, 4×4×4 k-mesh, with a search for the band edges over many further k-points): 11 s on 16 vCPUs (AMD EPYC).", "Together these used 13 vCPU-minutes.", "Of these, the runs added for a study of the band edges with spin–orbit coupling (methods run: r²SCAN+SOC) used 2.9 vCPU-minutes.", "A calculation may also rest on runs that weren't added for it."]}}